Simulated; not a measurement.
{"material": "amorphous SiO₂/largely crystalline HfO₂ with an oxide layer of 50% Mo and 50% Tm", "family": "dipole layers between amorphous silica and largely crystalline hafnia", "design": {"dopant": "Mo", "codopant": "Tm", "share": 50}, "added_cations_1e14_per_cm2": {"Mo": 3.63, "Tm": 3.63}, "method": "Learned potentials made this structure. NEP89 quenched the two films, and PET-MAD relaxed them, and then, with every mass set to 25 u, melted the middle of the stack at 5000 K, held it at 3200 K for 4.5 ps, cooled it to 1400 K in 9 ps and then to 100 K, and relaxed it. r²SCAN in our DFT code at 500 eV (PAW, Γ point, dipole correction) then relaxed it for up to 12 steps, towards 0.12 eV/Å. Atoms tagged 0 stayed where the potentials put them, and those tagged 2 moved as one body. The undoped stacks' and crystalline oxides' values were calculated beforehand in our DFT code, with the same PAW files. A threshold shift is the vacuum step of a blank, which is the same stack with a layer of HfO₂, less this stack's. The learned potential is poor for open 4f shells, so it melted Lu in place of Tm, and only the DFT relaxation tells the two apart. There Tm is trivalent, with its 4f electrons held in the core, so their levels are left out of the gap.", "check_against_measurements": "This method missed its check: for six elements, differences between mean shifts were 0.32 V off, where 0.25 was allowed and predicting no change gives 0.44. That supports a large change's direction, and not its size. The other quantities are unchecked. No measured shift was compared for Mo. No measured shift was compared for Tm.", "limits": "There is no silicon channel, gate metal or fixed charge, and the layer was put at the interface by hand. The potentials have no explicit long-range electrostatics. PET-MAD's energies favour large dipoles more than r²SCAN's do, so it probably exaggerates differences between layers. The slab's free faces can set its gap. The melt's height is fixed by an assumed volume for each oxide, which the added thickness mostly repeats.", "note": "This is one small glass. Its step scatters from glass to glass by 0.6 to 1.2 V, depending on the layer, so only the mean of many is a prediction. A state's shares are as our DFT code divides it among the atoms, and another division would give other shares.", "caution": "Some of these results are doubtful; see the notes after them.", "zero_of_the_shifts": "The blank only adds HfO₂ to HfO₂, which should shift nothing, yet its vacuum step lies 0.26 ± 0.05 V from that of the stack with no layer, for an unknown cause. So the zero of these shifts is unsure by about that much, and those from the blank were mostly more negative than the measured ones. This layer's mean shift is negative from the blank and positive from the stack with no layer, so the calculation doesn't show which way it moves a threshold.", "threshold_shift_of_all_cells_V": {"mean": -0.023, "standard_error": 0.073, "cells": 126, "mean_from_the_stack_with_no_layer": 0.239}, "r2SCAN": {"vacuum_step_hafnia_less_silica_eV": -1.366, "slab_gap_eV": 2.366, "highest_filled_state_shares": {"O": 0.95, "Si": 0.0, "Hf": 0.05, "Tm": 0.0, "Mo": 0.0}, "lowest_empty_state_shares": {"O": 0.38, "Si": 0.0, "Hf": 0.02, "Tm": 0.01, "Mo": 0.58}, "threshold_shift_V": -0.252, "largest_force_left_eV_per_angstrom": 0.118, "dopants": {"Mo": {"effective_coordination_number": 4.2, "oxygen_bond_angstrom": 1.799, "share_of_its_oxygens_on_Si": 0.17, "share_of_its_oxygens_on_Hf": 0.44}, "Tm": {"effective_coordination_number": 5.66, "oxygen_bond_angstrom": 2.229, "share_of_its_oxygens_on_Si": 0.35, "share_of_its_oxygens_on_Hf": 0.55}}, "Si_O_Si_bridges": 44, "oxygens_on_one_Si": 8, "O_O_bonds": 0}, "structure_from_the_learned_potentials": {"cell_angstrom": [10.5, 10.5, 30.0], "elements": "O O O O O O Si Si O Si Si O Si Si O O O Si O O O O O Si O Si O O O O O O Si O O Si Si Si O Si O O O O Si O O O Si O O Si Si Si O Si O O O Si O Si O O O Si O O O Si O O O Hf O Hf O O Hf O O O O O Hf Hf O O O O O O Hf O Hf O O O O Hf O O O O O O Hf Hf Hf Hf O O Hf O O O Hf Hf O O O Hf O O O Hf Hf Hf O Hf O O O Hf Hf O O Hf O O O O O Hf O Tm O Mo O O O Mo Mo O Tm Tm O Mo O O O O O O O O O O O Tm", "tags": "01001011010111000000111110000110010111011001010100001110001000111111111121122112221212221211211211112221111212112222212221212222212112111211211111111111111111111111111111", "positions_angstrom": [[6.141, 8.973, 7.412], [0.738, 7.863, 12.493], [9.391, 1.949, 9.172], [10.166, 5.298, 6.366], [0.831, 7.664, 9.938], [6.963, 2.756, 8.524], [8.329, 3.192, 9.288], [0.352, 9.886, 14.865], [1.742, 6.793, 5.594], [4.28, 8.739, 10.619], [8.683, 5.002, 6.972], [8.957, 0.355, 11.281], [7.507, 3.358, 12.392], [4.121, 8.084, 14.946], [5.403, 3.307, 6.567], [3.148, 7.397, 7.771], [1.824, 9.548, 8.095], [3.17, 6.574, 6.366], [3.683, 3.306, 8.544], [4.172, 9.455, 9.161], [5.615, 9.215, 11.386], [8.303, 2.138, 13.124], [0.706, 5.439, 11.378], [3.643, 3.316, 10.158], [4.397, 7.154, 10.314], [0.199, 6.823, 6.116], [8.494, 9.266, 6.688], [4.538, 7.1, 5.638], [6.724, 8.22, 5.117], [3.388, 3.567, 13.061], [0.829, 0.536, 15.96], [7.877, 6.436, 6.751], [0.592, 8.653, 8.682], [4.332, 2.084, 10.959], [10.077, 9.801, 9.165], [9.037, 0.414, 9.666], [2.12, 8.59, 12.902], [6.317, 8.912, 12.82], [7.638, 0.006, 8.926], [7.709, 6.293, 11.874], [4.134, 1.133, 13.453], [3.407, 5.007, 6.618], [8.854, 4.558, 8.546], [2.989, 8.998, 11.592], [5.357, 8.448, 6.055], [7.864, 4.922, 12.772], [4.016, 9.436, 6.397], [2.948, 7.606, 13.891], [8.147, 7.855, 5.906], [7.968, 3.675, 6.287], [6.979, 1.038, 6.579], [7.304, 10.127, 7.4], [4.495, 2.385, 12.566], [5.243, 5.824, 10.006], [7.261, 10.169, 13.164], [4.506, 4.257, 7.533], [0.11, 7.644, 7.518], [5.345, 5.358, 8.447], [9.096, 6.861, 11.255], [3.329, 9.028, 7.846], [9.567, 7.525, 5.138], [6.842, 2.643, 6.915], [7.9, 3.329, 10.822], [2.83, 5.369, 17.18], [7.152, 2.629, 17.48], [8.589, 0.55, 12.858], [4.427, 4.634, 10.713], [5.223, 8.741, 13.969], [6.723, 5.997, 10.619], [0.201, 6.971, 11.251], [1.694, 9.9, 13.818], [9.705, 10.461, 13.864], [10.351, 3.6, 24.881], [5.039, 0.882, 20.676], [5.38, 5.865, 19.53], [10.349, 10.29, 23.356], [5.1, 9.172, 23.069], [7.131, 7.83, 20.957], [5.1, 7.601, 20.543], [5.099, 6.45, 22.87], [5.1, 3.92, 23.06], [6.847, 3.601, 24.879], [1.257, 7.341, 19.319], [8.599, 9.175, 23.063], [5.077, 4.102, 20.589], [6.849, 5.039, 23.35], [10.352, 6.406, 24.821], [10.347, 1.157, 24.833], [8.518, 4.242, 19.529], [1.598, 9.17, 23.064], [2.524, 9.791, 18.506], [10.181, 5.309, 17.524], [1.598, 7.698, 24.453], [4.882, 1.328, 16.143], [4.713, 5.783, 17.552], [8.6, 3.925, 23.067], [10.16, 9.485, 18.508], [7.127, 0.12, 21.219], [7.44, 5.195, 17.091], [4.37, 9.645, 17.874], [5.107, 1.199, 22.872], [8.599, 6.453, 22.867], [3.346, 8.846, 24.883], [5.141, 4.053, 16.181], [3.074, 0.058, 21.202], [2.515, 2.9, 15.968], [8.41, 6.143, 20.781], [1.599, 2.451, 24.458], [8.632, 9.326, 20.18], [5.099, 7.699, 24.456], [9.056, 7.406, 19.417], [8.362, 7.801, 16.641], [10.351, 5.037, 23.35], [3.35, 6.404, 24.825], [1.604, 6.448, 22.867], [10.348, 8.848, 24.88], [3.349, 10.284, 23.355], [1.634, 2.363, 20.74], [6.848, 6.407, 24.824], [6.85, 8.848, 24.882], [8.6, 1.205, 22.872], [1.706, 6.01, 20.708], [1.601, 3.918, 23.063], [7.123, 7.5, 12.771], [3.35, 3.598, 24.88], [3.35, 5.036, 23.35], [8.598, 7.703, 24.452], [5.101, 2.453, 24.454], [3.352, 1.156, 24.824], [8.364, 2.016, 20.934], [1.595, 1.198, 22.875], [4.598, 7.7, 18.258], [9.795, 2.825, 17.209], [6.85, 10.291, 23.357], [10.278, 0.822, 17.762], [10.439, 9.756, 21.151], [3.471, 5.15, 21.31], [8.6, 2.452, 24.458], [4.653, 3.762, 18.566], [10.305, 5.547, 21.276], [6.854, 1.158, 24.832], [1.552, 5.059, 13.898], [3.083, 7.762, 20.962], [1.809, 9.2, 20.232], [8.898, 0.961, 19.404], [10.442, 7.576, 17.564], [8.64, 0.266, 16.493], [1.506, 4.085, 12.392], [10.248, 2.591, 21.241], [3.521, 9.258, 15.934], [4.939, 1.136, 18.604], [8.718, 4.252, 17.759], [7.631, 9.357, 16.922], [6.829, 4.996, 21.338], [1.461, 3.738, 17.647], [3.312, 4.66, 15.036], [3.733, 2.524, 20.839], [5.42, 2.571, 17.279], [5.989, 9.447, 16.352], [0.228, 8.511, 15.643], [5.019, 9.483, 19.915], [7.282, 9.467, 18.643], [2.136, 3.384, 10.716], [1.646, 4.179, 19.768], [0.442, 2.857, 12.802], [4.577, 6.674, 15.634], [1.253, 1.74, 18.865], [5.953, 3.09, 12.759], [6.394, 2.52, 20.605], [2.961, 0.899, 15.145]]}, "structure_after_r2SCAN": {"cell_angstrom": [10.5, 10.5, 30.0], "elements": "O O O O O O Si Si O Si Si O Si Si O O O Si O O O O O Si O Si O O O O O O Si O O Si Si Si O Si O O O O Si O O O Si O O Si Si Si O Si O O O Si O Si O O O Si O O O Si O O O Hf O Hf O O Hf O O O O O Hf Hf O O O O O O Hf O Hf O O O O Hf O O O O O O Hf Hf Hf Hf O O Hf O O O Hf Hf O O O Hf O O O Hf Hf Hf O Hf O O O Hf Hf O O Hf O O O O O Hf O Tm O Mo O O O Mo Mo O Tm Tm O Mo O O O O O O O O O O O Tm", "tags": "01001011010111000000111110000110010111011001010100001110001000111111111121122112221212221211211211112221111212112222212221212222212112111211211111111111111111111111111111", "positions_angstrom": [[6.141, 8.973, 7.412], [0.847, 7.9, 12.484], [9.391, 1.949, 9.172], [10.166, 5.298, 6.366], [0.881, 7.674, 9.931], [6.963, 2.756, 8.524], [8.335, 3.191, 9.281], [0.538, 10.04, 14.762], [1.742, 6.793, 5.594], [4.395, 8.768, 10.605], [8.683, 5.002, 6.972], [8.976, 0.387, 11.259], [7.583, 3.41, 12.385], [4.266, 8.186, 14.886], [5.403, 3.307, 6.567], [3.148, 7.397, 7.771], [1.824, 9.548, 8.095], [3.17, 6.574, 6.366], [3.683, 3.306, 8.544], [4.172, 9.455, 9.161], [5.755, 9.302, 11.298], [8.345, 2.176, 13.123], [0.768, 5.466, 11.406], [3.662, 3.342, 10.156], [4.534, 7.189, 10.315], [0.199, 6.823, 6.116], [8.494, 9.266, 6.688], [4.538, 7.1, 5.638], [6.724, 8.22, 5.117], [3.457, 3.556, 13.041], [1.04, 0.699, 15.824], [7.877, 6.436, 6.751], [0.592, 8.653, 8.682], [4.422, 2.135, 10.924], [10.077, 9.801, 9.165], [9.042, 0.418, 9.652], [2.234, 8.622, 12.891], [6.421, 8.968, 12.743], [7.638, 0.006, 8.926], [7.784, 6.316, 11.85], [4.339, 1.148, 13.394], [3.407, 5.007, 6.618], [8.854, 4.558, 8.546], [3.122, 8.987, 11.593], [5.357, 8.448, 6.055], [7.984, 4.961, 12.761], [4.016, 9.436, 6.397], [3.03, 7.652, 13.929], [8.147, 7.855, 5.906], [7.968, 3.675, 6.287], [6.979, 1.038, 6.579], [7.304, 10.127, 7.4], [4.6, 2.432, 12.526], [5.307, 5.824, 10.006], [7.408, 10.158, 13.187], [4.506, 4.257, 7.533], [0.11, 7.644, 7.518], [5.345, 5.358, 8.447], [9.168, 6.916, 11.258], [3.329, 9.028, 7.846], [9.567, 7.525, 5.138], [6.842, 2.643, 6.915], [7.94, 3.344, 10.816], [3.119, 5.493, 17.098], [7.451, 2.786, 17.304], [8.678, 0.603, 12.838], [4.412, 4.685, 10.706], [5.264, 8.842, 13.823], [6.801, 5.946, 10.607], [0.276, 6.999, 11.264], [1.87, 9.998, 13.722], [9.874, 10.574, 13.77], [10.632, 3.795, 24.737], [5.32, 1.056, 20.533], [5.655, 6.016, 19.402], [10.63, 10.485, 23.212], [5.38, 9.367, 22.924], [7.408, 8.003, 20.815], [5.371, 7.763, 20.414], [5.38, 6.645, 22.725], [5.381, 4.115, 22.915], [7.128, 3.796, 24.734], [1.525, 7.505, 19.184], [8.88, 9.37, 22.919], [5.364, 4.273, 20.46], [7.13, 5.234, 23.205], [10.633, 6.601, 24.677], [10.628, 1.352, 24.689], [8.775, 4.37, 19.398], [1.879, 9.365, 22.92], [2.874, 9.979, 18.368], [10.405, 5.462, 17.397], [1.879, 7.893, 24.309], [5.138, 1.436, 16.036], [5.017, 5.922, 17.433], [8.881, 4.12, 22.923], [10.515, 9.655, 18.422], [7.41, 0.3, 21.078], [7.628, 5.374, 17.041], [4.72, 9.797, 17.761], [5.388, 1.394, 22.728], [8.88, 6.647, 22.722], [3.627, 9.041, 24.739], [5.413, 4.184, 16.019], [3.318, 0.258, 21.04], [2.792, 3.031, 15.917], [8.689, 6.318, 20.632], [1.88, 2.646, 24.314], [8.887, 9.507, 20.04], [5.38, 7.894, 24.312], [9.323, 7.594, 19.279], [8.61, 7.905, 16.549], [10.632, 5.232, 23.206], [3.631, 6.598, 24.681], [1.885, 6.642, 22.723], [10.628, 9.042, 24.736], [3.63, 10.479, 23.211], [1.927, 2.493, 20.621], [7.13, 6.602, 24.68], [7.131, 9.043, 24.738], [8.881, 1.4, 22.728], [1.99, 6.181, 20.569], [1.882, 4.113, 22.919], [7.15, 7.516, 12.718], [3.632, 3.792, 24.736], [3.631, 5.231, 23.206], [8.879, 7.897, 24.307], [5.382, 2.648, 24.31], [3.633, 1.35, 24.68], [8.648, 2.2, 20.782], [1.876, 1.393, 22.731], [4.947, 7.859, 18.144], [10.06, 2.984, 17.095], [7.13, 10.485, 23.213], [10.513, 0.984, 17.647], [10.699, 9.952, 21.021], [3.77, 5.353, 21.174], [8.881, 2.647, 24.314], [4.982, 3.896, 18.424], [10.582, 5.728, 21.129], [7.135, 1.353, 24.688], [1.68, 5.082, 13.899], [3.347, 7.95, 20.797], [2.068, 9.383, 20.044], [9.141, 1.118, 19.253], [10.682, 7.718, 17.449], [8.907, 0.37, 16.361], [1.558, 4.096, 12.408], [10.534, 2.753, 21.094], [3.736, 9.373, 15.879], [5.272, 1.296, 18.486], [8.935, 4.4, 17.627], [7.874, 9.469, 16.756], [7.114, 5.189, 21.201], [1.694, 3.889, 17.563], [3.527, 4.806, 14.944], [4.02, 2.709, 20.704], [5.705, 2.718, 17.116], [6.243, 9.532, 16.147], [0.429, 8.668, 15.537], [5.301, 9.65, 19.821], [7.537, 9.638, 18.476], [2.163, 3.366, 10.74], [1.94, 4.33, 19.672], [0.456, 2.908, 12.834], [4.814, 6.797, 15.529], [1.509, 1.891, 18.738], [6.019, 3.206, 12.733], [6.68, 2.704, 20.496], [3.172, 1.018, 15.099]]}, "notes_on_the_results": {"known_limit": "Where our DFT code holds a lanthanide's 4f shell in the core, it uses pslibrary's PAW files with an added f projector. That projector was set by agreement with VASP, so a repeat in VASP isn't wholly independent. "}, "run_times": ["melt and quench of 2 cells with the learned potential PET-MAD, 64 runs (170 atoms): 2,460 to 6,256 s each on 4 vCPUs (AMD EPYC, Intel Xeon).", "r²SCAN relaxation in our DFT code, 127 runs (170 atoms): 142 to 1,276 s each on 16 vCPUs (AMD EPYC, Intel Xeon).", "HSE06 single point in our DFT code, 4 runs (170 atoms): 620 to 1,234 s each on 16 vCPUs (AMD EPYC, Intel Xeon)."]}